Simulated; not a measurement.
{"formula": "ScInBr4", "space_group": "C2/m", "property": "Bader charges", "method": {"name": "r²SCAN+rVV10, with Bader's analysis of the density", "program": "our DFT code", "known_error": "In our tests on over 100 crystals, our DFT code's and VASP's mean charges of an element differed by 0.01 e in the median, and by about 0.3 e at most, in perchlorates, where our DFT code's match a calculation with all the electrons."}, "notes": ["A Bader charge is not an oxidation state: in a salt it's usually smaller, and in an alloy it also counts how the atoms share the space.", "Our own script averages the atoms' charges, and gives any maximum of the density on a bond between two like atoms of a non-metal or metalloid to those atoms.", "The remaining notes are on the crystal's structure and ground state.", "The gap of a halide in r²SCAN+rVV10 is typically 25 to 35% too narrow, by our tests."], "structure": {"cell": {"a": 12.365, "b": 3.932, "c": 8.118, "beta": 106.42}, "sites": [["Sc", "2a", 0, 0, 0], ["In", "2d", 0, 0.5, 0.5], ["Br", "4i", 0.1371, 0, 0.3092], ["Br", "4i", 0.3789, 0, 0.0891]], "relaxed_in": "r²SCAN+rVV10", "starting_structure": "a calculated one from the Alexandria database"}, "values": {"mean_charges_e": {"Sc": 1.91, "In": 0.75, "Br": -0.67}, "mean_basin_volumes_Å3": {"Sc": 10.5, "In": 31.1, "Br": 36.2}}, "ground_state": {"method": "r²SCAN+rVV10", "program": "our DFT code", "energy_above_hull_meV_per_atom": 50, "magnetic_order": "none"}, "run_times": {"this_property": ["Our DFT code, r²SCAN+rVV10 single point with Bader charges (6 atoms, 225 k-points): 28 s on 4 vCPUs (Intel Xeon)."]}}